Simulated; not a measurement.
{"material": "amorphous SiO₂/largely crystalline HfO₂ with an oxide layer of 75% Sr and 25% Li", "family": "dipole layers between amorphous silica and largely crystalline hafnia", "design": {"dopant": "Sr", "codopant": "Li", "share": 25}, "added_cations_1e14_per_cm2": {"Li": 1.81, "Sr": 5.44}, "method": "Learned potentials made this structure. NEP89 quenched the two films, and PET-MAD relaxed them, and then, with every mass set to 25 u, melted the middle of the stack at 5000 K, held it at 3200 K for 4.5 ps, cooled it to 1400 K in 9 ps and then to 100 K, and relaxed it. r²SCAN at 500 eV (PAW, Γ point, dipole correction) then relaxed it for up to 12 steps, towards 0.12 eV/Å. Atoms tagged 0 stayed where the potentials put them, and those tagged 2 moved as one body. The undoped stacks' and crystalline oxides' values were calculated beforehand in the DFT code, with the same PAW files. A threshold shift is the vacuum step of a blank, which is the same stack with a layer of HfO₂, less this stack's.", "check_against_measurements": "This method missed its check: for six elements, differences between mean shifts were 0.32 V off, where 0.25 was allowed and predicting no change gives 0.44. That supports a large change's direction, and not its size. The other quantities are unchecked. No measured shift was compared for Li. Measured with Sr alone, in other stacks: the most negative of five caps of unknown dose (Kirsch et al., Applied Physics Letters, 2008), whose shifts were 0.25 to 0.6 V in size (Sivasubramani et al., VLSI Symposium 2007).", "limits": "There is no silicon channel, gate metal or fixed charge, and the layer was put at the interface by hand. The potentials have no explicit long-range electrostatics. PET-MAD's energies favour large dipoles more than r²SCAN's do, so it probably exaggerates differences between layers. The slab's free faces can set its gap. The melt's height is fixed by an assumed volume for each oxide, which the added thickness mostly repeats.", "note": "This is one small glass. Its step scatters from glass to glass by 0.6 to 1.2 V, depending on the layer, so only the mean of many is a prediction. A state's shares are as the DFT code divides it among the atoms, and another division would give other shares.", "zero_of_the_shifts": "The blank only adds HfO₂ to HfO₂, which should shift nothing, yet its vacuum step lies 0.26 ± 0.05 V from that of the stack with no layer, for an unknown cause. So the zero of these shifts is unsure by about that much, and those from the blank were mostly more negative than the measured ones.", "threshold_shift_of_all_cells_V": {"mean": -1.219, "standard_error": 0.075, "cells": 128, "mean_from_the_stack_with_no_layer": -0.954}, "r2SCAN": {"vacuum_step_hafnia_less_silica_eV": -0.266, "slab_gap_eV": 3.502, "highest_filled_state_shares": {"O": 0.94, "Si": 0.0, "Hf": 0.05, "Sr": 0.0, "Li": 0.0}, "lowest_empty_state_shares": {"O": 0.65, "Si": 0.14, "Hf": 0.04, "Sr": 0.16, "Li": 0.01}, "threshold_shift_V": -1.359, "largest_force_left_eV_per_angstrom": 0.104, "dopants": {"Li": {"effective_coordination_number": 3.4, "oxygen_bond_angstrom": 1.935, "share_of_its_oxygens_on_Si": 0.0, "share_of_its_oxygens_on_Hf": 1.0}, "Sr": {"effective_coordination_number": 5.02, "oxygen_bond_angstrom": 2.506, "share_of_its_oxygens_on_Si": 0.5, "share_of_its_oxygens_on_Hf": 0.59}}, "Si_O_Si_bridges": 44, "oxygens_on_one_Si": 8, "O_O_bonds": 0}, "structure_from_the_learned_potentials": {"cell_angstrom": [10.5, 10.5, 29.0], "elements": "O Si O O O O O O O O O O O Si Si Si O O Si Si O O O O Si Si O Si Si O Si O Si O O O O Si O Si Si O O O Si O O O O O Si O O O O O O O Si O Si O Si O O Si Si Si Si O O O O Hf O O O Hf O O O Hf O O Hf O O Hf Hf O O Hf O O O O Hf O O O O Hf Hf O Hf O Hf Hf O Hf O O O Hf O O Hf O O Hf O O O Hf Hf O Hf O O O O Hf Hf O O Hf O O O O O Hf O O Sr O O O O Sr O O Sr Li Sr O Li Sr Sr", "tags": "100110001110111100110010000011100110110001111101011010011110000111001100121121222111221122211111122121222221211212221121221121112212211221112221111111111111111", "positions_angstrom": [[8.026, 8.915, 12.221], [8.002, 7.991, 6.215], [7.133, 3.147, 7.586], [7.842, 6.653, 9.718], [1.158, 5.772, 10.795], [8.863, 3.274, 5.679], [6.727, 7.056, 5.829], [1.797, 2.548, 8.665], [10.271, 7.367, 12.373], [4.766, 4.731, 13.189], [3.465, 6.857, 11.196], [3.029, 1.208, 6.751], [10.405, 9.948, 12.353], [6.644, 9.55, 11.669], [9.419, 3.361, 11.744], [3.894, 8.207, 12.016], [7.755, 9.486, 5.554], [6.931, 1.698, 5.33], [4.843, 4.399, 11.639], [8.961, 7.222, 16.025], [6.109, 5.636, 7.962], [7.339, 0.576, 7.69], [10.094, 3.394, 10.293], [2.779, 5.827, 8.567], [5.842, 5.8, 6.374], [6.678, 1.872, 8.457], [9.803, 2.257, 8.134], [6.895, 0.259, 6.131], [4.842, 9.064, 9.586], [1.406, 5.444, 13.504], [0.473, 5.858, 12.298], [10.271, 7.116, 8.347], [10.006, 3.238, 6.816], [1.891, 0.982, 12.942], [5.274, 2.786, 11.589], [5.298, 10.439, 6.133], [5.884, 5.237, 10.649], [6.687, 2.061, 11.502], [10.113, 4.796, 7.262], [2.876, 5.554, 6.967], [8.895, 7.682, 9.005], [7.168, 1.89, 9.973], [7.853, 3.032, 12.11], [6.276, 9.71, 10.106], [9.573, 8.681, 11.747], [10.13, 2.152, 12.597], [8.03, 8.326, 7.8], [3.427, 4.38, 10.779], [1.516, 6.285, 6.382], [5.561, 8.518, 12.357], [0.605, 0.919, 12.039], [4.183, 9.732, 8.299], [6.613, 0.593, 12.277], [0.881, 2.665, 6.167], [4.234, 6.1, 6.244], [9.466, 8.695, 10.137], [3.252, 8.395, 13.438], [3.759, 9.291, 10.782], [2.698, 5.74, 10.25], [3.01, 3.944, 6.774], [10.464, 6.344, 6.923], [6.355, 4.455, 5.559], [4.367, 0.51, 7.337], [9.667, 4.813, 12.378], [0.588, 1.038, 10.402], [6.276, 6.245, 9.444], [2.219, 2.569, 7.085], [7.271, 3.165, 5.974], [0.352, 2.277, 9.373], [5.273, 7.527, 9.374], [9.401, 7.14, 5.917], [5.075, 1.674, 8.239], [5.13, 1.58, 17.816], [9.126, 10.091, 23.243], [1.816, 7.006, 17.87], [0.523, 10.025, 19.42], [5.625, 8.628, 21.849], [9.161, 5.956, 19.451], [2.126, 0.851, 21.663], [2.126, 3.376, 21.851], [7.376, 0.885, 23.618], [7.123, 8.41, 18.028], [2.325, 1.735, 17.89], [9.025, 6.999, 17.703], [7.375, 7.509, 22.139], [3.874, 6.136, 23.61], [5.956, 6.769, 17.778], [3.843, 3.338, 18.123], [2.126, 10.093, 23.244], [3.877, 8.943, 23.67], [9.124, 0.845, 21.66], [5.495, 0.694, 19.6], [7.336, 1.972, 19.888], [4.022, 3.691, 16.125], [2.068, 4.406, 17.978], [7.396, 7.312, 19.917], [7.537, 3.224, 18.129], [3.876, 0.885, 23.614], [2.126, 8.626, 21.852], [5.735, 4.192, 18.147], [5.626, 6.102, 21.657], [2.166, 5.926, 19.518], [3.876, 2.26, 22.143], [9.126, 3.371, 21.854], [5.626, 4.845, 23.239], [7.373, 3.695, 23.669], [3.874, 7.512, 22.141], [0.452, 3.175, 17.937], [7.375, 8.943, 23.666], [3.755, 0.006, 17.105], [3.87, 2.079, 20.069], [0.377, 3.692, 23.669], [9.221, 4.317, 17.83], [5.627, 10.094, 23.243], [9.127, 8.622, 21.851], [0.373, 6.133, 23.619], [9.04, 0.394, 19.396], [3.895, 7.142, 20.056], [9.129, 6.095, 21.658], [2.083, 0.752, 19.639], [2.12, 6.1, 21.66], [3.876, 3.695, 23.669], [7.588, 4.695, 19.728], [0.469, 8.496, 17.992], [0.375, 7.506, 22.144], [3.858, 4.736, 19.626], [5.629, 5.831, 19.516], [0.294, 4.747, 19.712], [0.376, 8.942, 23.67], [7.375, 6.136, 23.61], [5.456, 9.404, 17.14], [2.125, 4.844, 23.242], [7.374, 2.258, 22.144], [0.275, 7.366, 19.916], [4.099, 0.624, 15.277], [0.376, 2.257, 22.143], [5.626, 3.377, 21.848], [9.046, 9.437, 18.013], [7.136, 3.079, 16.145], [0.389, 2.077, 19.978], [5.628, 0.851, 21.662], [9.126, 4.843, 23.243], [0.374, 0.883, 23.614], [9.187, 1.783, 18.005], [1.524, 9.536, 14.514], [1.947, 9.598, 16.969], [0.656, 3.292, 15.978], [7.075, 9.974, 19.419], [7.654, 8.206, 15.917], [5.831, 9.429, 14.761], [10.444, 7.929, 15.865], [3.762, 10.142, 19.247], [2.935, 2.936, 14.111], [5.413, 2.209, 16.028], [9.106, 3.562, 14.886], [8.736, 5.852, 15.255], [9.479, 3.44, 20.123], [5.928, 5.194, 15.75], [1.508, 5.68, 15.882]]}, "structure_after_r2SCAN": {"cell_angstrom": [10.5, 10.5, 29.0], "elements": "O Si O O O O O O O O O O O Si Si Si O O Si Si O O O O Si Si O Si Si O Si O Si O O O O Si O Si Si O O O Si O O O O O Si O O O O O O O Si O Si O Si O O Si Si Si Si O O O O Hf O O O Hf O O O Hf O O Hf O O Hf Hf O O Hf O O O O Hf O O O O Hf Hf O Hf O Hf Hf O Hf O O O Hf O O Hf O O Hf O O O Hf Hf O Hf O O O O Hf Hf O O Hf O O O O O Hf O O Sr O O O O Sr O O Sr Li Sr O Li Sr Sr", "tags": "100110001110111100110010000011100110110001111101011010011110000111001100121121222111221122211111122121222221211212221121221121112212211221112221111111111111111", "positions_angstrom": [[7.976, 8.911, 12.154], [8.002, 7.991, 6.215], [7.133, 3.147, 7.586], [7.852, 6.654, 9.716], [1.125, 5.852, 10.69], [8.863, 3.274, 5.679], [6.727, 7.056, 5.829], [1.797, 2.548, 8.665], [10.304, 7.508, 12.293], [4.731, 4.921, 13.126], [3.435, 6.9, 11.196], [3.029, 1.208, 6.751], [10.256, 10.102, 12.298], [6.603, 9.588, 11.68], [9.45, 3.466, 11.713], [3.852, 8.251, 12.024], [7.755, 9.486, 5.554], [6.931, 1.698, 5.33], [4.826, 4.462, 11.624], [8.513, 7.859, 15.728], [6.109, 5.636, 7.962], [7.339, 0.576, 7.69], [10.116, 3.478, 10.251], [2.779, 5.827, 8.567], [5.842, 5.8, 6.374], [6.678, 1.872, 8.457], [9.803, 2.257, 8.134], [6.895, 0.259, 6.131], [4.824, 9.079, 9.601], [1.398, 5.572, 13.356], [0.444, 5.987, 12.18], [10.271, 7.116, 8.347], [10.006, 3.238, 6.816], [1.897, 0.99, 12.815], [5.298, 2.864, 11.62], [5.298, 10.439, 6.133], [5.877, 5.251, 10.614], [6.698, 2.124, 11.505], [10.113, 4.796, 7.262], [2.876, 5.554, 6.967], [8.895, 7.682, 9.005], [7.154, 1.918, 9.972], [7.9, 3.072, 12.074], [6.235, 9.757, 10.117], [9.521, 8.783, 11.69], [10.25, 2.326, 12.558], [8.03, 8.326, 7.8], [3.403, 4.416, 10.77], [1.516, 6.285, 6.382], [5.496, 8.602, 12.381], [0.576, 1.004, 11.977], [4.183, 9.732, 8.299], [6.601, 0.648, 12.27], [0.881, 2.665, 6.167], [4.234, 6.1, 6.244], [9.445, 8.76, 10.08], [3.198, 8.467, 13.447], [3.717, 9.312, 10.77], [2.687, 5.781, 10.239], [3.01, 3.944, 6.774], [10.464, 6.344, 6.923], [6.355, 4.455, 5.559], [4.367, 0.51, 7.337], [9.62, 4.965, 12.275], [0.521, 1.068, 10.35], [6.28, 6.266, 9.436], [2.219, 2.569, 7.085], [7.271, 3.165, 5.974], [0.344, 2.324, 9.36], [5.282, 7.55, 9.374], [9.401, 7.14, 5.917], [5.075, 1.674, 8.239], [4.787, 2.234, 17.572], [8.711, 10.728, 22.955], [1.402, 7.556, 17.556], [0.157, 10.629, 19.109], [5.211, 9.264, 21.561], [8.733, 6.592, 19.162], [1.711, 1.487, 21.375], [1.712, 4.012, 21.563], [6.962, 1.521, 23.33], [6.737, 9.06, 17.769], [1.993, 2.291, 17.596], [8.59, 7.62, 17.4], [6.96, 8.146, 21.851], [3.46, 6.772, 23.322], [5.542, 7.435, 17.488], [3.474, 3.942, 17.937], [1.712, 10.729, 22.956], [3.462, 9.58, 23.382], [8.709, 1.482, 21.372], [5.135, 1.292, 19.329], [6.931, 2.61, 19.614], [3.54, 4.358, 15.911], [1.676, 4.954, 17.841], [6.984, 7.934, 19.635], [7.093, 3.845, 17.839], [3.462, 1.522, 23.326], [1.712, 9.262, 21.564], [5.321, 4.86, 17.874], [5.212, 6.738, 21.37], [1.765, 6.546, 19.253], [3.461, 2.897, 21.855], [8.711, 4.007, 21.566], [5.211, 5.481, 22.951], [6.958, 4.332, 23.381], [3.46, 8.148, 21.853], [-0.01, 3.824, 17.71], [6.96, 9.58, 23.378], [3.352, 0.642, 16.885], [3.463, 2.706, 19.785], [-0.037, 4.329, 23.381], [8.78, 4.931, 17.425], [5.212, 10.73, 22.955], [8.713, 9.259, 21.563], [-0.041, 6.77, 23.331], [8.68, 1.025, 19.124], [3.472, 7.781, 19.743], [8.715, 6.731, 21.37], [1.691, 1.366, 19.368], [1.706, 6.736, 21.372], [3.462, 4.331, 23.381], [7.212, 5.299, 19.43], [0.066, 9.077, 17.71], [-0.039, 8.142, 21.856], [3.474, 5.366, 19.411], [5.206, 6.5, 19.224], [-0.194, 5.339, 19.406], [-0.038, 9.578, 23.382], [6.961, 6.773, 23.322], [5.091, 10.09, 16.957], [1.711, 5.48, 22.954], [6.96, 2.894, 21.856], [-0.117, 7.98, 19.61], [3.772, 1.274, 15.074], [-0.038, 2.894, 21.855], [5.211, 4.014, 21.56], [8.674, 10.064, 17.753], [6.698, 3.694, 15.871], [-0.03, 2.677, 19.674], [5.214, 1.488, 21.374], [8.711, 5.479, 22.955], [-0.041, 1.519, 23.326], [8.77, 2.413, 17.726], [1.322, 9.641, 14.35], [1.6, 10.14, 16.699], [0.335, 3.893, 15.764], [6.728, 10.603, 19.184], [7.264, 8.922, 15.671], [5.434, 10.055, 14.579], [10.009, 8.515, 15.564], [3.375, 10.77, 19.006], [2.437, 3.217, 14.038], [5.008, 2.856, 15.748], [8.722, 4.279, 14.787], [8.129, 6.546, 14.922], [8.94, 4.051, 19.837], [5.536, 5.821, 15.413], [1.631, 6.046, 15.692]]}, "run_times": ["melt and quench of 2 cells with the learned potential PET-MAD, 64 runs (159 atoms): 2,457 to 6,247 s each on 4 vCPUs (AMD EPYC, Intel Xeon).", "r²SCAN relaxation, 128 runs (159 atoms): 148 to 805 s each on 16 vCPUs (AMD EPYC, Intel Xeon).", "HSE06 single point, 4 runs (159 atoms): 485 to 818 s each on 16 vCPUs (AMD EPYC, Intel Xeon)."]}